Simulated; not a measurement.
{"formula": "C6H16F2N2O6SU", "space_group": "P-1", "property": "refractive index and optical absorption", "method": {"name": "r²SCAN+rVV10 by independent particles, moved to HSE06's gap, without excitons, local fields, phonons or spin–orbit coupling", "program": "dft", "known_error": "In our tests on 54 crystals with direct gaps over 1.2 eV, it missed the refractive index measured below the gap by 3% on average, while Abbe numbers were about a quarter too high, and absorption near the edge was often only half the measured."}, "notes": ["The onsets share the error of HSE06's gap.", "Coordinates of k are in the reciprocal axes of the conventional cell.", "The remaining notes are on the crystal's structure and ground state.", "The gap in r²SCAN+rVV10 is typically 20 to 30% too narrow, by our tests.", "With spin–orbit coupling a gap in r²SCAN+rVV10 is usually too narrow, so it needn't be nearer the real one than the gap without."], "caution": "Some of these results are doubtful; see the notes after them.", "values": {"refractive_index_at_long_wavelengths": 1.61, "electronic_permittivity": 2.6, "refractive_index_at_589_nm": 1.63, "refractive_index_at_589_nm_by_polarisation": {"at 38° from a": 1.6, "at 23° from b": 1.61, "at 24° from c": 1.67}, "birefringence_at_long_wavelengths": 0.068, "birefringence_at_589_nm": 0.067, "abbe_number": 54, "onset_of_direct_absorption_at_1_per_μm_eV": 4.59, "onset_above_band_gap_eV": 0.09, "onset_of_direct_absorption_at_10_per_μm_eV": 4.79, "direct_absorption_at_589_nm_per_μm": 0, "efficiency_of_an_ideal_solar_cell_0.5_μm_thick_by_direct_absorption_percent": 0.0}, "structure": {"cell": {"a": 6.823, "b": 9.692, "c": 9.899, "alpha": 72.86, "beta": 86.17, "gamma": 78.25}, "sites": [["N", "2i", 0.0051, 0.1128, 0.3214], ["N", "2i", 0.1499, 0.6275, 0.2668], ["H", "2i", 0.0174, 0.0155, 0.1589], ["H", "2i", 0.015, 0.7828, 0.6653], ["H", "2i", 0.0798, 0.54, 0.3125], ["H", "2i", 0.1018, 0.9406, 0.6199], ["H", "2i", 0.1135, 0.3196, 0.1113], ["H", "2i", 0.0888, 0.7099, 0.3124], ["H", "2i", 0.1307, 0.1505, 0.8917], ["H", "2i", 0.1505, 0.5701, 0.0811], ["H", "2i", 0.1432, 0.0556, 0.3593], ["H", "2i", 0.2013, 0.3207, 0.866], ["H", "2i", 0.2357, 0.8721, 0.0636], ["H", "2i", 0.2846, 0.1574, 0.1104], ["H", "2i", 0.2777, 0.7018, 0.8435], ["H", "2i", 0.3009, 0.5923, 0.2893], ["H", "2i", 0.3324, 0.8782, 0.8151], ["H", "2i", 0.4169, 0.7158, 0.0609], ["U", "2i", 0.3998, 0.1982, 0.5373], ["C", "2i", 0.0173, 0.8726, 0.8315], ["C", "2i", 0.098, 0.2515, 0.9245], ["C", "2i", 0.1183, 0.6727, 0.111], ["C", "2i", 0.1317, 0.2169, 0.0826], ["C", "2i", 0.2344, 0.8041, 0.8734], ["C", "2i", 0.2628, 0.7703, 0.0323], ["O", "2i", 0.0887, 0.5899, 0.693], ["O", "2i", 0.2533, 0.4341, 0.5544], ["O", "2i", 0.3294, 0.2629, 0.3561], ["O", "2i", 0.3334, 0.673, 0.517], ["O", "2i", 0.44, 0.4781, 0.7335], ["O", "2i", 0.5126, 0.8738, 0.2848], ["S", "2i", 0.2818, 0.5427, 0.629], ["F", "2i", 0.0928, 0.1705, 0.6131], ["F", "2i", 0.3272, 0.969, 0.5192]], "relaxed_in": "r²SCAN+rVV10", "starting_structure": "a measured one from the Crystallography Open Database"}, "ground_state": {"method": "r²SCAN+rVV10", "program": "dft", "energy_above_hull_meV_per_atom": 84, "magnetic_order": "none"}, "notes_on_the_results": {"notes": ["Every transition is moved up by 1.81 eV, which makes the least direct gap 4.50 eV, as in HSE06. That is also its band gap.", "The transition across r²SCAN+rVV10's least direct gap, at the zone-boundary point k = (0, 0.5, 0), is forbidden or nearly so: its Kane energy 2|p|²/m is under 0.01 eV. No transition at that point up to 3.0 eV higher has a mean Kane energy of 1 eV.", "Some polarisation reaches 1 per μm at 4.53 eV, and at 6.34 eV all of them do, a spread of 1.81 eV. The first polarisation lies nearly perpendicular to the bc plane and the last at 31° from c, 63° apart. In between, the strongest absorption falls back to 0.75 per μm, at 5.68 eV.", "Up to 12 eV, the mean ε₂, smoothed by 0.1 eV, has peaks of 0.69 at 4.9 eV, 0.48 at 6.6 eV, 1.0 at 8.4 eV and 0.97 at 9.9 eV.", "Local fields would lower the index and the absorption most for light polarised perpendicular to its chains. With an empty 5f shell, the real absorption can begin far under HSE06's gap. UO₃'s begins about 1 eV under it (Wei et al., Chem. Sci. 16, 6744, 2025), and uranyl salts absorb from 2.5 eV (Skrodzki et al., Sci. Rep. 8, 11629, 2018), though our HSE06 gives UO₂F₂ a gap of 5.0 eV. If p, d or f levels of uranium form a band edge, spin–orbit coupling mixes them, which can brighten a weak or forbidden transition, though not one that parity forbids, and can shrink the spread between polarisations. r²SCAN+rVV10 misplaces the f levels of uranium, so the transitions from or to them are unreliable.", "Spin–orbit coupling, which is left out, narrows the least direct gap by 0.19 eV, and may move the onsets by as much.", "A uranyl group also absorbs light from about 2.5 eV (Skrodzki et al., 2018, Sci. Rep. 8, 11629), by an excitation within the group, which a band gap leaves out."]}, "run_times": {"this_property": ["HSE06 single point with band energies (68 atoms, 18 k-points, bands at 6 k-points): 6.6 min on 32 vCPUs (AMD EPYC).", "r²SCAN+rVV10 single point with independent-particle optics (68 atoms, 36 k-points, 299 bands, k·p interpolation between the k-points): 76 s on 16 vCPUs (AMD EPYC).", "r²SCAN+rVV10 single point with independent-particle optics (68 atoms, 36 k-points, 1 k-point for the optics, 117 empty bands): 69 s on 16 vCPUs (AMD EPYC).", "Together these used 4.2 vCPU-hours."]}}